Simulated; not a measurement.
{"formula": "NaAcFeH6", "space_group": "P3m1", "property": "spin–orbit splittings at the band edges", "method": {"name": "r²SCAN with spin–orbit coupling", "program": "dft", "known_error": "In our tests on 11 semiconductors with no atom heavier than tellurium, r²SCAN's split-off energies were typically 5% under the measured ones (in Carrier and Wei, arXiv:cond-mat/0403409), while its gaps are usually too narrow, and its spin splittings have had only one test against measurement (Sakano et al., arXiv:1205.3005)."}, "notes": ["The bands, and so the gap, were made self-consistent with spin–orbit coupling, with no atom moved.", "The remaining notes are on the crystal's structure and ground state.", "The gap in r²SCAN is typically 20 to 30% too narrow, by our tests."], "values": {"r²SCAN_gap_without_the_coupling_eV": 1.26, "r²SCAN_gap_with_the_coupling_eV": 1.23, "valence_top_at": "H", "conduction_bottom_at": "H", "valence_spin_splitting_meV": 8, "conduction_spin_splitting_meV": 59}, "structure": {"cell": {"a": 4.931, "c": 4.458}, "sites": [["Na", "1a", 0, 0, 0], ["Ac", "1b", "1/3", "2/3", 0.4848], ["Fe", "1c", "2/3", "1/3", 0.1849], ["H", "3d", 0.5078, 0.4922, 0.9821], ["H", "3d", 0.8188, 0.1812, 0.3943]], "relaxed_in": "r²SCAN", "starting_structure": "a calculated one from the Alexandria database"}, "ground_state": {"method": "r²SCAN", "program": "dft", "energy_above_hull_meV_per_atom": 0, "magnetic_order": "none"}, "notes_on_the_results": {"notes": ["Without the coupling, neither edge is a threefold level that lies clear of the other bands, so no split-off energy is given.", "Spins at the valence edge: the band's two branches lie 7.9 meV apart. The edge is a valley away from the k-points at which time reversal makes them meet, so it has no linear coefficient.", "Spins at the conduction edge: the band's two branches lie 59 meV apart, with their spins along [0 0 1]. The edge is a valley away from the k-points at which time reversal makes them meet, so it has no linear coefficient. Of such points the band comes nearest to the edge at L, 328 meV higher, near which its branches part by 2αk, with α of 0.25 eV Å along [0 1 0], 0.21 roughly along [1 0 −3], and next to nothing at right angles to both."]}, "run_times": {"this_property": ["r²SCAN+SOC single point with band energies (9 atoms, 5×5×5 k-mesh, with a search for the band edges over many further k-points): 33 s on 16 vCPUs (Intel Xeon)."]}}